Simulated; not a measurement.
{"formula": "La3Cu3Au2", "space_group": "Cmcm", "property": "electric field gradients and quadrupole couplings", "method": {"name": "r²SCAN", "program": "dft", "known_error": "These runs use's own PAW data, which differ from the ground state's."}, "notes": ["The gradients are for atoms at rest. Vzz is the tensor's principal value of largest size. A coupling is the size of eQVzz/h, for the isotope's tabulated quadrupole moment Q (Stone, IAEA, INDC(NDS)-0833, 2021). A site's number counts its element's sites in the structure's order.", "Spin–orbit coupling is left out, which can move the gradients at and beside Au. In our tests it moved some heavy elements' by next to nothing, and Bi's in Bi₂Se₃ by over half."], "values": {"sites": {"La1": {"Vzz_1e21_V_per_m2": 9.25, "asymmetry": 0.31, "isotope": "139La", "quadrupole_coupling_size_MHz": 46.1, "highest_NQR_line_MHz": 9.78}, "La2": {"Vzz_1e21_V_per_m2": 3.77, "asymmetry": 0.17, "isotope": "139La", "quadrupole_coupling_size_MHz": 18.8, "highest_NQR_line_MHz": 4.01}, "Cu1": {"Vzz_1e21_V_per_m2": -4.55, "asymmetry": 0.24, "isotope": "63Cu", "quadrupole_coupling_size_MHz": 24.2, "highest_NQR_line_MHz": 12.2}, "Cu2": {"Vzz_1e21_V_per_m2": 6.52, "asymmetry": 0.3, "isotope": "63Cu", "quadrupole_coupling_size_MHz": 34.7, "highest_NQR_line_MHz": 17.6}, "Au": {"Vzz_1e21_V_per_m2": 29.7, "asymmetry": 0.15, "Vzz_axis": "at 86° to its shortest bond (to Cu)", "isotope": "197Au", "quadrupole_coupling_size_MHz": 393, "highest_NQR_line_MHz": 197}}}, "structure": {"cell": {"a": 4.425, "b": 10.763, "c": 15.682}, "sites": [["La", "4c", 0, 0.1152, 0.25], ["La", "8f", 0, 0.3867, 0.092], ["Cu", "4c", 0, 0.8291, 0.25], ["Cu", "8f", 0, 0.0903, 0.0469], ["Au", "8f", 0, 0.318, 0.612]], "relaxed_in": "r²SCAN", "starting_structure": "a calculated one from the Alexandria database"}, "ground_state": {"method": "r²SCAN", "program": "dft", "energy_above_hull_meV_per_atom": 48, "magnetic_order": "none"}, "notes_on_the_results": {"notes": ["Among the atoms of Au, Vzz lies along 2 different directions.", "By Löwdin's projections in the DFT code, Au's d orbitals hold 9.60 electrons, and dxy + dx²−y² − (dxz + dyz)/2 − dz² is 0.00, with z along the axis of Vzz. These counts move charge from anions to cations, so they compare only between sites with like neighbours, and to about 0.03 electron. A positive imbalance makes Vzz more positive, but uneven p orbitals, which aren't counted, often outweigh it.", "The gradient at Au is less sure than the known error says. Those of linear gold(I) were 11 to 38% too small, and those of square-planar gold(III) up to 1.9 mm/s off, most of all where the measured one is near zero.", "At La1, La2, Cu1 and Cu2, a coarser mesh of k-points may change the gradient by up to a quarter, or by 0.04 × 10²¹ V/m² where it is small."]}, "run_times": {"this_property": ["r²SCAN single point with electric field gradients (16 atoms, 576 k-points): 2.9 min on 4 vCPUs (Intel Xeon).", "r²SCAN single point with electric field gradients on a coarser k-mesh as a check (16 atoms, 288 k-points): 55 s on 4 vCPUs (Intel Xeon).", "r²SCAN single point (16 atoms, 288 k-points): 22 s on 16 vCPUs (AMD EPYC).", "Together these used 21 vCPU-minutes."]}}